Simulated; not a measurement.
{"formula": "BaCaZn3", "space_group": "Cmcm", "property": "plasma frequency and Fermi velocity", "method": {"name": "r²SCAN", "program": "The DFT code and BoltzTraP2 26.3.1", "known_error": "In our tests on 28 metals, its plasma frequencies missed the measured ones by 13% in the median and were mostly too high, most of all in the magnets Fe and FeSn, at 1.7 and 2.6 times the measured."}, "notes": ["BoltzTraP2 interpolated the bands from 417 irreducible k-points. The sums over the Fermi surface are at 300 K, without spin–orbit coupling. The plasma frequency is Drude's, unscreened. All electrons are taken to have one mean free path λ, which isn't calculated. Correlations that make electrons heavier are left out."], "structure": {"cell": {"a": 4.443, "b": 27.736, "c": 4.474}, "sites": [["Ba", "4c", 0, 0.0748, 0.25], ["Ca", "4c", 0, 0.7924, 0.25], ["Zn", "4c", 0, 0.3735, 0.25], ["Zn", "4c", 0, 0.4756, 0.25], ["Zn", "4c", 0, 0.6744, 0.25]], "relaxed_in": "r²SCAN", "starting_structure": "a calculated one from the Alexandria database"}, "values": {"plasma_frequency_eV": 3.95, "rms_fermi_velocity_1e5_m_per_s": 4.56, "resistivity_times_mean_free_path_1e-16_ohm_m2": 16.3, "lowest_plasma_frequency_eV": 3.35, "highest_plasma_frequency_eV": 4.27, "resistivity_times_mean_free_path_along_best_axis_1e-16_ohm_m2": 13.9, "resistivity_times_mean_free_path_along_worst_axis_1e-16_ohm_m2": 22.3}, "ground_state": {"method": "r²SCAN", "program": "dft", "energy_above_hull_meV_per_atom": 64, "magnetic_order": "none"}, "notes_on_the_results": {"notes": ["The plasma frequency is 4.27 eV along c, 4.16 along a and 3.35 along b, with a root mean square of 3.95. On their own k-mesh, these sums have 0.79 states per eV and atom at the Fermi level.", "The resistivity times λ is 13.9 × 10⁻¹⁶ Ω m² along a, 14.9 along c and 22.3 along b, with a harmonic mean of 16.3."]}, "run_times": {"this_property": ["r²SCAN single point with band energies, 5 runs (10 atoms, 243 k-points): from 12 s to 21 s (both of those: bands at 320 k-points) on 16 vCPUs (AMD EPYC), summing to 75 s.", "BoltzTraP2, band interpolation and Boltzmann transport, 3 runs (10 atoms, 11 bands): from 6 s (85 irreducible k-points) to 6 s (417 irreducible k-points) on 4 vCPUs (AMD EPYC), summing to 18 s.", "Together these used 21 vCPU-minutes."]}}